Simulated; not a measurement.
{"film": "Al3Sc", "face": "Al₃Sc(111)", "precursor": "ScCp2Cl", "co_reactants": ["Al(C2H5)3"], "abbreviations": {"CpH": "cyclopentadiene, C5H6", "Cp": "cyclopentadienyl, C5H5"}, "about": "A calculated cycle of thermal atomic layer deposition (ALD), in growth on one face of the film itself, so it says nothing of nucleation on another material. Its values are calculated, and use a measurement only where they say so. The precursor and the process may never have been tried, and volatility wasn't calculated. * marks an adsorbed species, (g) a gas and (s) a solid. Formulas show which atoms are joined, and no multiple bonds.", "caveat": "In rev-vdW-DF2's tests of this slab with Cl, CO and an adatom, a finer k-mesh than the energies' moved an energy of adsorption by up to 0.03 eV (2.3%), a wider cell (where the site was the same) by 0.04 eV (2.8%), and more held layers by 0.11 eV (7.6%), where the percentages are of those energies' mean size.", "series": ["Thermal ALD on Al₃Sc(111) with Al(C2H5)3, in which the metal's precursor changes", "Thermal ALD on Al₃Sc(111) from ScCp2Cl, in which the co-reactant changes", "Thermal ALD from ScCp2Cl and Al(C2H5)3, in which the film or its face changes"], "conditions": "ScCp2Cl at 10 Pa for 2 s, then Al(C2H5)3 at 100 Pa for 10 s, each followed by 5 s in vacuum. Single ScCp2Cl units are in equilibrium with larger molecules, which are taken to land as such units with no barrier. Single Al(C2H5)3 units are in equilibrium with larger molecules, which are taken to land as such units with no barrier.", "method": {"slab": "The slab was cut from the crystal at rev-vdW-DF2's lattice (a = 4.094 Å), and is 7.3 Å thick, with its lowest 50% of atoms held and Al and Sc outermost. In rev-vdW-DF2 it had the lowest surface energy of 9 endings of 5 low-index faces that aren't polar, each in its smallest cell, at chemical potentials midway between those of the film's equilibria with its two neighbouring solids.", "dft": "Plane-wave PAW DFT in our DFT code. Each adsorbed fragment and each step was calculated alone on a slab about 11 to 14 Å wide. Learned potentials proposed poses and paths, and rev-vdW-DF2 gave the structures and the adsorbates' harmonic vibrations. r²SCAN+rVV10, optB88-vdW and RPBE are single points on those. optB88-vdW is close kin to rev-vdW-DF2, so their agreement shows little. RPBE has no dispersion, and can leave a molecule unbound on those structures, which acts as a false barrier to its landing, so its kinetics means little for bulky precursors.", "network": "The steps were listed by rule: the loss of each ligand, the scissions of small fragments, chosen transfers of H and of ligands, and the ways to volatile products. A step outside that list may be faster. A metal complex or silane that any of our cycles doses is taken only in the pose in which it lands, even where a step makes it on the face. Some have a form that is lower by 0.2 to about 2 eV, so such a step can be far too slow. A larger ligand breaks down only by the one or two routes that a rough search with the learned potential PET-MAD found easiest, and takes H in one order. That choice matters: for one Ru precursor, adding other cycles' carbon fragments cut the growth 7 to 600 times, and the precursor's own deposition thousands of times. The co-reactant by itself runs on all this cycle's steps, which depend on the precursor's ligands, so its own deposit, and whether growth counts as self-limited, can differ greatly between cycles on one face.", "rates": "Harmonic transition-state theory, on the adsorbates' own modes less a saddle's lowest, with those under 50 cm⁻¹ raised to that, and ideal gases with their full entropy. There's no tunnelling, and equivalent paths count once. Diffusion and a molecule's landing in its adsorbed state are assumed to have no barrier. An atom joins or leaves a solid, with no barrier, as a bare adatom. On a flat face a lone one usually lies well above the solid, so the last ligand may leave more easily at a real step or island. A metal atom can also do so with one of the face's O, as at a kink, and in a further run with one halogen. Either can give etching, which may or may not be real. Where DFT's layers of a compound film's own elements, or of Al or Zn, gather into islands, atoms also pass straight between those and the solids, which can speed etching as well as growth, though a step's values are a lone adatom's. Other atoms first have to leave theirs.", "simulation": "Our own mean-field rate equations, with 15 sites a nm² and nothing fitted to measurements, ran from the clean face for up to 100 cycles. Residues can go on building up for thousands, so even a growth that isn't marked as still changing may later fall, or stop. By-products never return, one with a metal, Si or B but no C or H leaves no faster than its vapour pressure in that functional allows (where it isn't also a reactant, and the calculated solids and 100 Pa of O2 can make it up; RPBE's is often many powers of ten above the others', and can give false etching), and the face keeps its structure. In a cycle, residues stay on top and block the face, and a solid that their chemical potentials favour is only noted. The precursor was also run by itself, on the steps that all its cycles on this face share, and once more with its metal's carbides, nitrides, oxides and phosphides free to grow and one atomic layer of the film within reach. Any carbon of its own can also become graphite, with no barrier, in a third such run, and in no other. In those three its own O, and its N except on a nitride, are crowded as its other fragments are. No other solid has a surface of its own, so the model can miss the growth of an oxide that ends a real window. The cycles ended sooner only where they repeated exactly, or were very slow to integrate. Any others are marked as still changing if their deposit varied by over 5% plus 0.005 atoms a nm² in the last 30, unless they swing. A swing's mean can depend on the time steps. The metal and each calculated compound of the film's two elements can grow, with no barrier to nucleation or to mixing, though a bare metal atom reaches a compound only through its pure solid, and one atomic layer of the earlier film can react in each cycle, or in the whole of a reactant's run by itself. Many windows rest on that depth. Bare foreign adatoms that are under 1e-20 a site name no solid, unless the face also holds islands of them, or bare carbon chains.", "crowding": "A fragment's binding weakens as in DFT's layers of it, or of one with the same two or more atoms other than H, and steeply beyond the densest, which a small cell can make too sharp for a large ligand. Any other, and NH3, is raised by the layer's spreading pressure times its van der Waals footprint, and if it's volatile by at most its binding. Any attraction in DFT's layers is left out, unless single atoms gather into islands. A gas with a calculated vapour pressure counts as volatile above 1e-4 Pa, a sharp switch that can itself start or stop the growth. Only this cycle's own layers lend their curves, so another cycle on this face may crowd the same fragment differently. A molecule that may lie on top of the layer takes almost no room, so one that evaporates slowly can pile up past a layer. A metal complex's saddle is raised as its reactants are, and any other by the mean of its two sides. There are no hydrogen bonds between unlike species, so NH3 and H2O are hindered too much. In 5678 of our rev-vdW-DF2 calculations of a fragment or a saddle in a layer of another, made after this rule was chosen, the mean rise was 0.52 eV, and 0.80 eV by this rule, whose mean error was 0.50 eV (77% of the rises' mean size). 40% of those layers were of O, CO, Cl or F, and 75% on pure metals. A full layer can jam, since a step's products need their whole size in it, which can give a false lack of growth. Growth can be very sensitive to those sizes: making one residue 7% smaller cut one cycle's a hundredfold, and giving fragments that differ only in H their own sizes, in place of one, moved some onsets by over 200 K, in several functionals alike. The model also assumes that H crowds only H, that bare metal atoms crowd only each other, that a co-reactant's own O, N, halogen, Si, B, Al or Zn species crowd only each other (but for O beside a halide or oxide precursor), and that all the rest crowd each other. In DFT's layers those groups do crowd each other. The assumption stands in for a real layer's defects and for reactions on top of it, so the groups' amounts can add up to more than a real face holds. One further run has a single group. Where a layer was calculated in two cells, and its lone fragment binds more strongly in the wider one than in the narrower, that gain is left out, as is any smaller repulsion."}, "checks_against_measurements": ["This model missed our pass mark against published processes (70% of each outcome right, and temperatures within 50 K, better than guessing their median and 75% in order). So did an earlier version, whose cases guided its changes. It ran at its own doses, on flat faces, and is fitted to no case, but wasn't built blind to any. Growth counted, self-limited or not, at any temperature that the paper tried, unless one foreign solid stayed favoured. The figures are rev-vdW-DF2's. Its new cases are too few for a pass. Of 6 processes that grew the metal, it grew it in 3, but all of those are just old cases with one more dose. In 6 that grew an oxide or a nitride, it grew no metal, but nothing else either. For 7 precursors, its temperatures of decomposition were a mean 219 K from the published ones (42% of the absolute temperature; +162 K with its sign), or 120 K (23%; +40 K) if their carbon can become graphite, against 85 K for guessing their median. Many of the published ones are only upper bounds, and one is disputed. On the old cases, which are no test of the changes, it grew the metal in 19 of the 24 that did (RPBE in 4, and rev-vdW-DF2 in 2 if every adsorbate crowds every other), and wrongly in 3 of the 11 that didn't. It was off by 78 K (16%; +58 K) in 18 lowest reported temperatures of growth, against 47 K for guessing, and by 267 K (50%; +255 K) in 8 of decomposition, or 126 K (24%; +37 K) with graphite, against 86 K. Temperatures outside 50 to 650 °C count as those ends, and without graphite 9 of the 15 precursors didn't decompose below 650 °C. Most of the processes that grew the metal burn the ligands of Ru, Rh or Ir, and none confirms the model's growth from a chloride, or of a silicide or an aluminide.", "Against the tabulated enthalpies of 26 whole reactions of 12 precursors (halides, carbonyls and RuO₄), for each molecule of precursor, the mean absolute error was 1.57 eV (47% of the mean size) in rev-vdW-DF2, 1.59 (47%) in r²SCAN+rVV10, 1.94 (57%) in optB88-vdW and 1.76 (52%) in RPBE. Every one was too far uphill in every method, so the methods' spread doesn't show this error. VASP repeated three of them in all but RPBE, and was a further 0.05 to 0.36 eV uphill (2% to 13% of the error). In rev-vdW-DF2, 93 differences between them of over 0.3 eV (5.1 on average) were 15% off, and 95% had the right sign. So rev-vdW-DF2 missed our pass mark (0.5 eV and 15%). For 3 that burn two precursors' ligands, the mean absolute error was 5.53 eV (8.9% of the mean size) in rev-vdW-DF2, 4.46 (7.1%) in r²SCAN+rVV10, 5.67 (9.1%) in optB88-vdW and 4.88 (7.8%) in RPBE. So rev-vdW-DF2 missed our pass mark (the same).", "Against 15 barriers of small molecules on Ru, Rh, Ir and NiAl, derived from measurements (three are those of functionals that match molecular beams, one of them RPBE), the mean absolute error was 0.41 eV (46% of the mean size) in rev-vdW-DF2, 0.50 (55%) in r²SCAN+rVV10, 0.35 (39%) in optB88-vdW and 0.16 (18%) in RPBE. On average rev-vdW-DF2 put the 7 from the gas 0.56 eV (77%) too low, the 5 splittings on the surface 0.29 eV (31%) too low and the 3 recombinations 0.28 eV (22%) too high. In rev-vdW-DF2, 29 differences between them of over 0.2 eV (0.87 on average) were 58% off, and 86% had the right sign. So rev-vdW-DF2 missed our pass mark (0.2 eV and 25%, with differences under 50% off and 85% right in sign). RPBE met it. Trends between faces are barely tested. No measured case had a halogen, a precursor or a large ligand, or was on Mo or a silicide.", "Against 9 binding energies of H, O and small molecules on Ru, Rh and Ir, derived from measurements, the mean absolute error was 0.33 eV (29% of the mean size) in rev-vdW-DF2, 0.49 (43%) in r²SCAN+rVV10, 0.33 (29%) in optB88-vdW and 0.29 (25%) in RPBE. In rev-vdW-DF2, all of them were too strong. RPBE's error is mostly that of NH₃ and two alkanes, which it binds too weakly or not at all. In rev-vdW-DF2, 7 differences between them of over 0.2 eV (0.61 on average) were 25% off, and 100% had the right sign. So rev-vdW-DF2 missed our pass mark (0.2 eV and 25%, with differences under 50% off and 85% right in sign). Trends between faces are barely tested. No measured case had a halogen, a precursor or a large ligand, or was on Mo or a compound."], "this_network": {"fragments": 73, "steps": {"with a saddle": 96, "with no saddle on their lowest proposed path": 4, "with an estimated top": 4, "dropped, since a fragment of theirs falls apart by itself": 1}, "layers": 13}, "how_steps_are_given": "Each functional's list is the reaction energy and the barrier (electronic, in eV), and log10 of the rate constant per second at 200, 300 and 400 °C. All are for the bare face, and count from reactants that lie apart, so crowding changes them. A rate is the constant times each reactant's coverage, and a landing's is for one site at its dose's pressure. The bonds and the prefactor are rev-vdW-DF2's, and the prefactor goes with the electronic barrier at 300 °C. The lists of fastest steps rank only scissions, chosen transfers and desorption, and not additions or most other reverse steps, which may be faster.", "cycle": {"simulation": "rev-vdW-DF2's at 400 °C", "outcome": "no growth of Al3Sc, with solid C favoured", "route": "A closed route for one unit of film, which doesn't run at any useful rate. It's pieced together from the commonest steps in any of that simulation's cycles, with a preference for taking up a co-reactant and for ordinary by-products.", "net": {"reaction": "ScCp2Cl(g) + 4 Al(C2H5)3(g) → Al3Sc(s) + AlCl(g) + 2 CpH(g) + 12 C2H4(g) + 5 H2(g)", "electronic energy, and free energy at 200, 300 and 400 °C with each gas at 1 bar, in eV": {"rev-vdW-DF2": [13.45, 2.48, 0.53, -1.39], "r²SCAN+rVV10": [15.35, 4.38, 2.43, 0.51], "optB88-vdW": [13.72, 2.75, 0.8, -1.12], "RPBE": [11.7, 0.73, -1.22, -3.14]}, "agreement": "The functionals disagree on the sign at 300 °C, where they differ by up to 3.65 eV, or 293% of its mean size.", "by_other_methods": {"about": "Enthalpy at 298 K, partly from measurement. The gases and the solid's free atoms are in each method, in Gaussians, with rev-vdW-DF2's vibrations. The atoms condense by their elements' measured enthalpies of sublimation (CRC Handbook, 2000), and a compound forms from its elements in rev-vdW-DF2. It has no spin–orbit coupling, whose lowering of a heavy atom would put deposition further downhill. No rate or simulation uses it. Against the tabulated enthalpies of 12 reductions of gaseous halides and oxides by H₂, the mean absolute error was 0.46 eV (20% of the mean size) in ωB97M-V, 0.55 (23%) in ωB97M(2) and 0.35 (15%) in CCSD(T). So ωB97M-V missed our pass mark (0.5 eV and 15%). On the 26 reactions by which the slabs' methods were checked, the mean absolute error was 0.72 eV (21% of the mean size) in ωB97M-V, 0.85 (25%) in ωB97M(2) and 0.32 (9.4%) in CCSD(T). On the 3 that burn ligands, the mean absolute error was 1.68 eV (2.7% of the mean size) in ωB97M-V, 1.68 (2.7%) in ωB97M(2) and 0.32 (2.1%) in CCSD(T) (on the 1 that gave a value). No scored case had Rh or Ir.", "enthalpy_at_25_°C_eV": {"CCSD(T)": 12.31, "ωB97M-V": 12.94, "ωB97M(2)": 13.01}}}, "doses": [{"dose": "ScCp2Cl", "sum": "ScCp2Cl(g) + 2/3 Sc(cyclo[CCHCHCHCH])(Cp)* + 4 Al* → Al3Sc(s) + 2/3 Sc(cyclo[CCHCHCHCH])* + AlCl(g) + 2 CpH(g) + 2/3 CCHCHCC*", "steps": [{"step": "ScCp2Cl(g) → ScCp2Cl*", "rev-vdW-DF2": [-1.4, 0.0, 2.9, 3.7, 3.7], "r²SCAN+rVV10": [-1.41, 0.0, 2.2, 3.5, 3.7], "optB88-vdW": [-1.51, 0.0, 2.3, 3.5, 3.7], "RPBE": [-0.16, 0.0, 0.2, 0.1, 0.1]}, {"step": "Sc(cyclo[CCHCHCHCH])(Cp)* → Sc(Cp)* + cyclo[CCHCHCHCH]*", "times": "2/3", "note": "Its top is the highest of several saddles.", "rev-vdW-DF2": [0.46, 1.02, 1.9, 3.8, 5.1], "r²SCAN+rVV10": [0.5, 1.13, 0.7, 2.8, 4.3], "optB88-vdW": [0.48, 1.04, 1.7, 3.7, 5.0], "RPBE": [0.36, 0.98, 2.3, 4.2, 5.4], "bonds_at_the_saddle": "Sc–C 3.39 Å", "log10_prefactor": 12.8}, {"step": "ScCp2Cl* → ScCpCl* + (Cp)*", "times": "2", "note": "Its top is the highest of several saddles.", "rev-vdW-DF2": [-0.8, 0.22, 10.4, 10.7, 11.0], "r²SCAN+rVV10": [-0.8, 0.26, 10.0, 10.4, 10.7], "optB88-vdW": [-0.7, 0.25, 10.1, 10.5, 10.8], "RPBE": [-0.57, 0.65, 5.8, 7.0, 7.8], "bonds_at_the_saddle": "Sc–C 2.44 Å", "log10_prefactor": 12.7}, {"step": "ScCpCl* → Sc(Cp)* + Cl*", "rev-vdW-DF2": [0.72, 0.73, 4.9, 6.2, 7.1], "r²SCAN+rVV10": [0.74, 0.76, 4.5, 5.9, 6.9], "optB88-vdW": [0.76, 0.77, 4.4, 5.8, 6.8], "RPBE": [0.78, 0.82, 3.9, 5.4, 6.5], "bonds_at_the_saddle": "Sc–Cl 4.56 Å", "log10_prefactor": 12.6}, {"step": "Sc(Cp)* → Sc(cyclo[CCHCHCHCH])* + H*", "times": "5/3", "rev-vdW-DF2": [0.12, 1.15, 2.2, 4.0, 5.3], "r²SCAN+rVV10": [0.14, 1.26, 1.0, 3.0, 4.5], "optB88-vdW": [0.14, 1.18, 1.8, 3.7, 5.1], "RPBE": [0.51, 1.38, -0.2, 2.0, 3.6], "bonds_at_the_saddle": "C–H 1.72 Å", "log10_prefactor": 14.1}, {"step": "Sc(cyclo[CCHCHCHCH])* → Sc* + cyclo[CCHCHCHCH]*", "note": "Its top is the highest of several saddles.", "rev-vdW-DF2": [1.2, 1.77, -6.0, -2.7, -0.4], "r²SCAN+rVV10": [1.34, 2.02, -8.7, -4.9, -2.3], "optB88-vdW": [1.21, 1.75, -5.8, -2.5, -0.2], "RPBE": [1.36, 1.96, -8.1, -4.4, -1.8], "bonds_at_the_saddle": "Sc–C 3.63 Å", "log10_prefactor": 12.8}, {"step": "ScCpCl* + cyclo[CCHCHCHCH]* → Sc(cyclo[CCHCHCHCH])CpCl*", "rev-vdW-DF2": [-0.24, 0.43, 8.0, 8.8, 9.3], "r²SCAN+rVV10": [-0.19, 0.49, 7.3, 8.2, 8.9], "optB88-vdW": [-0.24, 0.41, 8.2, 8.9, 9.4], "RPBE": [0.07, 0.56, 6.6, 7.6, 8.3], "bonds_at_the_saddle": "Sc–C 3.43 Å", "log10_prefactor": 12.5}, {"step": "cyclo[CCHCHCHCH]* → cyclo[CCCHCHCH]* + H*", "times": "2/3", "rev-vdW-DF2": [-0.12, 1.28, 0.8, 3.0, 4.5], "r²SCAN+rVV10": [-0.16, 1.32, 0.5, 2.7, 4.2], "optB88-vdW": [-0.16, 1.3, 0.7, 2.8, 4.3], "RPBE": [0.02, 1.38, -0.2, 2.1, 3.8], "bonds_at_the_saddle": "C–H 1.64 Å", "log10_prefactor": 14.3}, {"step": "cyclo[CCCHCHCH]* → CCHCHCHC*", "times": "2/3", "rev-vdW-DF2": [0.82, 1.21, 1.5, 3.6, 5.2], "r²SCAN+rVV10": [0.81, 1.21, 1.5, 3.6, 5.2], "optB88-vdW": [0.7, 1.13, 2.3, 4.3, 5.8], "RPBE": [0.66, 1.07, 3.0, 4.9, 6.2], "bonds_at_the_saddle": "C–C 2.28 Å", "log10_prefactor": 14.3}, {"step": "CCHCHCHC* → CCHCHCC* + H*", "times": "2/3", "rev-vdW-DF2": [0.43, 1.2, 1.9, 3.8, 5.2], "r²SCAN+rVV10": [0.37, 1.2, 1.8, 3.8, 5.2], "optB88-vdW": [0.42, 1.27, 1.2, 3.3, 4.7], "RPBE": [0.5, 1.37, 0.1, 2.4, 4.0], "bonds_at_the_saddle": "C–H 1.49 Å", "log10_prefactor": 14.4}, {"step": "Sc(cyclo[CCHCHCHCH])CpCl* + H* → ScCp2Cl*", "rev-vdW-DF2": [0.92, 1.51, -3.0, -0.1, 1.8], "r²SCAN+rVV10": [0.94, 1.52, -3.1, -0.3, 1.7], "optB88-vdW": [0.83, 1.51, -3.0, -0.2, 1.8], "RPBE": [0.19, 1.31, -0.9, 1.6, 3.3], "bonds_at_the_saddle": "C–H 1.34 Å", "log10_prefactor": 13.1}, {"step": "(Cp)* + H* → CpH*", "times": "2", "rev-vdW-DF2": [0.85, 1.19, 0.2, 2.4, 3.9], "r²SCAN+rVV10": [0.86, 1.19, 0.2, 2.4, 3.9], "optB88-vdW": [0.89, 1.27, -0.6, 1.7, 3.3], "RPBE": [0.85, 1.27, -0.6, 1.7, 3.3], "bonds_at_the_saddle": "C–H 1.44 Å", "log10_prefactor": 12.8}, {"step": "CpH* → CpH(g)", "times": "2", "rev-vdW-DF2": [1.23, 1.23, 5.1, 7.3, 8.8], "r²SCAN+rVV10": [1.31, 1.31, 4.3, 6.6, 8.2], "optB88-vdW": [1.2, 1.2, 5.5, 7.6, 9.0], "RPBE": [0.12, 0.12, 13.0, 13.1, 13.1], "log10_prefactor": 18.2}, {"step": "Al* + Cl* → AlCl*", "rev-vdW-DF2": [0.08, 0.31, 9.5, 10.1, 10.5], "r²SCAN+rVV10": [0.01, 0.44, 8.1, 8.9, 9.5], "optB88-vdW": [0.09, 0.29, 9.7, 10.3, 10.7], "RPBE": [-0.24, 0.25, 10.1, 10.6, 10.9], "bonds_at_the_saddle": "Al–Cl 2.91 Å", "log10_prefactor": 12.8}, {"step": "AlCl* → AlCl(g)", "rev-vdW-DF2": [2.0, 2.0, -4.9, -1.3, 1.1], "r²SCAN+rVV10": [2.52, 2.52, -10.4, -5.9, -2.7], "optB88-vdW": [1.95, 1.95, -4.3, -0.8, 1.6], "RPBE": [1.8, 1.8, -2.7, 0.4, 2.7], "log10_prefactor": 16.3}, {"step": "Sc* → Sc(s)", "reaction_energy_eV": {"rev-vdW-DF2": -0.43, "r²SCAN+rVV10": -0.4, "optB88-vdW": -0.45, "RPBE": -0.41}}, {"step": "1/2 Sc(s) + Al* → 1/2 ScAl2(s)", "times": "2", "reaction_energy_eV": {"rev-vdW-DF2": -0.8, "r²SCAN+rVV10": -0.86, "optB88-vdW": -0.74, "RPBE": -0.82}}, {"step": "ScAl2(s) + Al* → Al3Sc(s)", "reaction_energy_eV": {"rev-vdW-DF2": -0.48, "r²SCAN+rVV10": -0.39, "optB88-vdW": -0.41, "RPBE": -0.42}}]}, {"dose": "Al(C2H5)3", "sum": "4 Al(C2H5)3(g) + 2/3 Sc(cyclo[CCHCHCHCH])* + 2/3 CCHCHCC* → 2/3 Sc(cyclo[CCHCHCHCH])(Cp)* + 4 Al* + 12 C2H4(g) + 5 H2(g)", "steps": [{"step": "Al(C2H5)3(g) → Al(C2H5)3*", "times": "4", "rev-vdW-DF2": [-1.43, 0.0, 4.9, 4.8, 4.8], "r²SCAN+rVV10": [-1.47, 0.0, 4.9, 4.8, 4.8], "optB88-vdW": [-1.49, 0.0, 4.9, 4.8, 4.8], "RPBE": [-0.05, 0.0, -0.3, -0.2, -0.2]}, {"step": "Al(C2H5)3* → Al(C2H5)2* + C2H5*", "times": "4", "rev-vdW-DF2": [-0.34, 0.18, 10.1, 10.4, 10.7], "r²SCAN+rVV10": [-0.45, 0.13, 10.6, 10.9, 11.0], "optB88-vdW": [-0.25, 0.21, 9.7, 10.1, 10.4], "RPBE": [-0.36, 0.24, 9.4, 9.9, 10.2], "bonds_at_the_saddle": "Al–C 2.63 Å", "log10_prefactor": 12.0}, {"step": "Al(C2H5)2* → Al(C2H5)* + C2H5*", "times": "4", "rev-vdW-DF2": [0.02, 0.78, 3.9, 5.3, 6.3], "r²SCAN+rVV10": [-0.1, 0.72, 4.6, 5.9, 6.8], "optB88-vdW": [0.07, 0.83, 3.4, 4.9, 6.0], "RPBE": [0.06, 0.93, 2.4, 4.1, 5.2], "bonds_at_the_saddle": "Al–C 2.52 Å", "log10_prefactor": 12.2}, {"step": "Al(C2H5)* → Al* + C2H5*", "times": "4", "rev-vdW-DF2": [0.2, 1.14, 1.5, 3.5, 4.9], "r²SCAN+rVV10": [0.19, 1.31, -0.3, 2.0, 3.7], "optB88-vdW": [0.25, 1.14, 1.5, 3.5, 4.9], "RPBE": [0.58, 1.38, -1.1, 1.4, 3.2], "bonds_at_the_saddle": "Al–C 2.93 Å", "log10_prefactor": 13.5}, {"step": "C2H5* → C2H4* + H*", "times": "12", "rev-vdW-DF2": [0.0, 0.81, 6.4, 7.7, 8.7], "r²SCAN+rVV10": [-0.04, 0.92, 5.2, 6.7, 7.8], "optB88-vdW": [-0.01, 0.8, 6.5, 7.8, 8.7], "RPBE": [0.17, 0.78, 6.6, 7.9, 8.8], "bonds_at_the_saddle": "C–H 1.54 Å", "log10_prefactor": 14.8}, {"step": "Sc(cyclo[CCHCHCHCH])* + H* → Sc(Cp)*", "times": "2/3", "rev-vdW-DF2": [-0.12, 1.03, 2.8, 4.8, 6.1], "r²SCAN+rVV10": [-0.14, 1.12, 1.9, 4.0, 5.4], "optB88-vdW": [-0.14, 1.04, 2.8, 4.7, 6.1], "RPBE": [-0.51, 0.86, 4.6, 6.2, 7.4], "bonds_at_the_saddle": "C–H 1.72 Å", "log10_prefactor": 13.8}, {"step": "CCHCHCC* + H* → CCHCHCHC*", "times": "2/3", "rev-vdW-DF2": [-0.43, 0.77, 4.5, 5.9, 6.9], "r²SCAN+rVV10": [-0.37, 0.84, 3.8, 5.3, 6.4], "optB88-vdW": [-0.42, 0.85, 3.7, 5.2, 6.3], "RPBE": [-0.5, 0.87, 3.4, 5.0, 6.2], "bonds_at_the_saddle": "C–H 1.49 Å", "log10_prefactor": 12.7}, {"step": "CCHCHCHC* → cyclo[CCCHCHCH]*", "times": "2/3", "rev-vdW-DF2": [-0.82, 0.39, 9.0, 9.7, 10.2], "r²SCAN+rVV10": [-0.81, 0.4, 8.9, 9.7, 10.2], "optB88-vdW": [-0.7, 0.43, 8.6, 9.4, 9.9], "RPBE": [-0.66, 0.41, 8.8, 9.5, 10.1], "bonds_at_the_saddle": "C–C 2.28 Å", "log10_prefactor": 13.1}, {"step": "cyclo[CCCHCHCH]* + H* → cyclo[CCHCHCHCH]*", "times": "2/3", "rev-vdW-DF2": [0.12, 1.4, -1.3, 1.3, 3.1], "r²SCAN+rVV10": [0.16, 1.47, -2.1, 0.6, 2.5], "optB88-vdW": [0.16, 1.46, -1.9, 0.8, 2.7], "RPBE": [-0.02, 1.35, -0.8, 1.7, 3.4], "bonds_at_the_saddle": "C–H 1.64 Å", "log10_prefactor": 13.6}, {"step": "Sc(Cp)* + cyclo[CCHCHCHCH]* → Sc(cyclo[CCHCHCHCH])(Cp)*", "times": "2/3", "note": "Its top is the highest of several saddles.", "rev-vdW-DF2": [-0.46, 0.56, 6.6, 7.6, 8.4], "r²SCAN+rVV10": [-0.5, 0.63, 5.8, 7.0, 7.8], "optB88-vdW": [-0.48, 0.56, 6.6, 7.6, 8.4], "RPBE": [-0.36, 0.62, 5.9, 7.1, 7.9], "bonds_at_the_saddle": "Sc–C 3.39 Å", "log10_prefactor": 12.5}, {"step": "C2H4* → C2H4(g)", "times": "12", "rev-vdW-DF2": [0.99, 0.99, 6.5, 8.3, 9.5], "r²SCAN+rVV10": [1.14, 1.14, 4.9, 6.9, 8.3], "optB88-vdW": [0.96, 0.96, 6.8, 8.5, 9.7], "RPBE": [0.26, 0.26, 13.0, 13.1, 13.1], "log10_prefactor": 17.0}, {"step": "2 H* → H2*", "times": "5", "note": "Its top is the highest of several saddles.", "rev-vdW-DF2": [0.59, 1.05, 2.3, 4.3, 5.6], "r²SCAN+rVV10": [0.71, 1.14, 1.3, 3.5, 4.9], "optB88-vdW": [0.6, 1.1, 1.8, 3.8, 5.2], "RPBE": [0.52, 1.03, 2.5, 4.4, 5.8], "bonds_at_the_saddle": "H–H 1.01 Å", "log10_prefactor": 13.5}, {"step": "H2* → H2(g)", "times": "5", "rev-vdW-DF2": [0.28, 0.28, 11.8, 12.1, 12.3], "r²SCAN+rVV10": [0.3, 0.3, 11.5, 11.9, 12.2], "optB88-vdW": [0.27, 0.27, 11.9, 12.2, 12.4], "RPBE": [0.09, 0.09, 13.0, 13.1, 13.1], "log10_prefactor": 14.6}]}]}, "competing_reactions": {"fastest_steps_of_each_reactant_and_ligand": {"ScCp2Cl*": [{"step": "ScCp2Cl* → ScCpCl* + (Cp)*", "values": "as above"}, {"step": "ScCp2Cl* → ScCp2* + Cl*", "rev-vdW-DF2": [-0.01, 0.23, 10.2, 10.5, 10.8], "r²SCAN+rVV10": [0.01, 0.25, 9.9, 10.4, 10.7], "optB88-vdW": [0.11, 0.29, 9.5, 10.0, 10.4], "RPBE": [0.45, 0.49, 7.5, 8.3, 8.9], "bonds_at_the_saddle": "Sc–Cl 3.58 Å", "log10_prefactor": 12.6}, {"step": "ScCp2Cl* + Al* → ScCp2* + AlCl*", "rev-vdW-DF2": [0.07, 0.42, 8.6, 9.3, 9.9], "r²SCAN+rVV10": [0.02, 0.53, 7.5, 8.4, 9.1], "optB88-vdW": [0.2, 0.47, 8.1, 8.9, 9.5], "RPBE": [0.21, 0.71, 5.6, 6.8, 7.7], "bonds_at_the_saddle": "Sc–Cl 4.34 Å, Cl–Al 2.79 Å", "log10_prefactor": 13.0}, {"step": "ScCp2Cl* → ScCp2Cl(g)", "rev-vdW-DF2": [1.4, 1.4, 3.4, 5.9, 7.5], "r²SCAN+rVV10": [1.41, 1.41, 3.3, 5.8, 7.4], "optB88-vdW": [1.51, 1.51, 2.2, 4.9, 6.7], "RPBE": [0.16, 0.16, 13.0, 13.1, 13.1], "log10_prefactor": 18.2}], "Al(C2H5)3*": [{"step": "Al(C2H5)3* → Al(C2H5)2* + C2H5*", "values": "as above"}, {"step": "ScCp2Cl* + Al(C2H5)3* → ScCp2* + Al(C2H5)3Cl*", "rev-vdW-DF2": [0.46, 0.8, 4.6, 6.1, 7.1], "r²SCAN+rVV10": [0.51, 0.87, 3.8, 5.5, 6.6], "optB88-vdW": [0.51, 0.73, 5.3, 6.7, 7.6], "RPBE": [0.65, 0.81, 4.4, 6.0, 7.0], "bonds_at_the_saddle": "Sc–Cl 3.33 Å, Al–Cl 2.65 Å", "log10_prefactor": 13.1}, {"step": "Al(C2H5)3* → Al(C2H5)3(g)", "rev-vdW-DF2": [1.43, 1.43, 3.5, 6.0, 7.8], "r²SCAN+rVV10": [1.47, 1.47, 3.1, 5.7, 7.5], "optB88-vdW": [1.49, 1.49, 2.8, 5.5, 7.3], "RPBE": [0.05, 0.05, 13.0, 13.1, 13.1], "log10_prefactor": 18.6}], "(Cp)*": [{"step": "(Cp)* → cyclo[CCHCHCHCH]* + H*", "rev-vdW-DF2": [0.12, 1.62, -2.6, 0.1, 2.0], "r²SCAN+rVV10": [0.05, 1.63, -2.7, 0.0, 1.9], "optB88-vdW": [0.1, 1.68, -3.2, -0.4, 1.6], "RPBE": [0.31, 1.75, -4.0, -1.0, 1.0], "bonds_at_the_saddle": "C–H 1.67 Å", "log10_prefactor": 14.3}], "C2H5*": [{"step": "C2H5* → C2H4* + H*", "values": "as above"}, {"step": "C2H5* → CH3CH* + H*", "rev-vdW-DF2": [-0.35, 0.89, 4.8, 6.2, 7.3], "r²SCAN+rVV10": [-0.41, 0.94, 4.4, 5.9, 7.0], "optB88-vdW": [-0.37, 0.93, 4.5, 6.0, 7.0], "RPBE": [-0.22, 1.0, 3.7, 5.3, 6.5], "bonds_at_the_saddle": "C–H 1.61 Å", "log10_prefactor": 14.1}, {"step": "C2H5* → CH2* + CH3*", "rev-vdW-DF2": [-0.26, 1.8, -5.0, -1.8, 0.5], "r²SCAN+rVV10": [-0.33, 1.92, -6.3, -2.9, -0.4], "optB88-vdW": [-0.3, 1.76, -4.6, -1.5, 0.8], "RPBE": [-0.13, 1.81, -5.1, -1.8, 0.5], "bonds_at_the_saddle": "C–C 2.18 Å", "log10_prefactor": 14.1}]}, "the_precursor_alone": {"about": "One dose and purge of the precursor on the clean face at 400 °C, in rev-vdW-DF2's simulation.", "gases_given_off_less_taken_up_per_nm2": {"H2(g)": 6.0, "ScCp2Cl(g)": -1.6, "ScCl3(g)": 0.52, "C2H2(g)": 0.12, "CpH(g)": 0.014}, "left_on_each_nm2": {"C2*": 5.2, "Sc(cyclo[CCHCHCHCH])*": 0.5, "cyclo[CCCHCHCH]*": 0.33, "C*": 0.23, "Al*": 0.13}, "one_of_its_routes": "ScCp2Cl(g) → 2/3 Sc(cyclo[CCHCHCHCH])* + 1/3 ScCl3(g) + 4/3 cyclo[CCCHCHCH]* + 5/3 H2(g)", "steps": [{"step": "ScCp2Cl(g) → ScCp2Cl*", "values": "as above"}, {"step": "ScCp2Cl* → Sc(cyclo[CCHCHCHCH])CpCl* + H*", "times": "4/3", "rev-vdW-DF2": [-0.92, 0.59, 7.9, 8.7, 9.3], "r²SCAN+rVV10": [-0.94, 0.58, 8.0, 8.8, 9.3], "optB88-vdW": [-0.83, 0.68, 7.0, 7.9, 8.6], "RPBE": [-0.19, 1.12, 2.3, 4.0, 5.3], "bonds_at_the_saddle": "C–H 1.34 Å", "log10_prefactor": 13.9}, {"step": "Sc(cyclo[CCHCHCHCH])CpCl* → ScCpCl* + cyclo[CCHCHCHCH]*", "times": "4/3", "rev-vdW-DF2": [0.24, 0.66, 5.6, 6.9, 7.7], "r²SCAN+rVV10": [0.19, 0.67, 5.5, 6.8, 7.7], "optB88-vdW": [0.24, 0.65, 5.8, 7.0, 7.9], "RPBE": [-0.07, 0.49, 7.4, 8.3, 9.0], "bonds_at_the_saddle": "Sc–C 3.43 Å", "log10_prefactor": 12.7}, {"step": "ScCpCl* → Sc(Cp)* + Cl*", "times": "2/3", "values": "as above"}, {"step": "ScCpCl* → ScCl* + (Cp)*", "times": "1/3", "note": "Its top is the highest of several saddles.", "rev-vdW-DF2": [0.93, 1.63, -4.6, -1.6, 0.5], "r²SCAN+rVV10": [1.09, 1.92, -7.7, -4.1, -1.6], "optB88-vdW": [0.99, 1.67, -5.0, -1.9, 0.3], "RPBE": [1.27, 1.96, -8.1, -4.4, -1.9], "bonds_at_the_saddle": "Sc–C 4.20 Å", "log10_prefactor": 12.8}, {"step": "ScCpCl* + (Cp)* → ScCp2Cl*", "times": "1/3", "note": "Its top is the highest of several saddles.", "rev-vdW-DF2": [0.8, 1.02, 1.4, 3.2, 4.6], "r²SCAN+rVV10": [0.8, 1.06, 1.0, 2.9, 4.3], "optB88-vdW": [0.7, 0.95, 2.2, 3.9, 5.1], "RPBE": [0.57, 1.22, -0.7, 1.5, 3.1], "bonds_at_the_saddle": "Sc–C 2.44 Å", "log10_prefactor": 12.3}, {"step": "Sc(Cp)* → Sc(cyclo[CCHCHCHCH])* + H*", "times": "2/3", "values": "as above"}, {"step": "cyclo[CCHCHCHCH]* → cyclo[CCCHCHCH]* + H*", "times": "4/3", "values": "as above"}, {"step": "ScCl* + Cl* → ScCl2*", "times": "1/3", "rev-vdW-DF2": [-0.86, 0.0, 12.4, 12.4, 12.4], "r²SCAN+rVV10": [-0.91, 0.02, 12.2, 12.2, 12.2], "optB88-vdW": [-0.89, 0.0, 12.5, 12.5, 12.4], "RPBE": [-0.91, 0.0, 12.5, 12.5, 12.5], "bonds_at_the_saddle": "Sc–Cl 3.76 Å", "log10_prefactor": 12.4}, {"step": "ScCl2* + Cl* → ScCl3*", "times": "1/3", "rev-vdW-DF2": [-0.65, 0.05, 11.9, 12.0, 12.1], "r²SCAN+rVV10": [-0.67, 0.07, 11.7, 11.9, 12.0], "optB88-vdW": [-0.69, 0.03, 12.1, 12.2, 12.2], "RPBE": [-0.68, 0.02, 12.2, 12.2, 12.3], "bonds_at_the_saddle": "Sc–Cl 3.60 Å", "log10_prefactor": 12.4}, {"step": "ScCl3* → ScCl3(g)", "times": "1/3", "rev-vdW-DF2": [2.97, 2.97, -13.3, -8.0, -4.3], "r²SCAN+rVV10": [3.12, 3.12, -14.9, -9.3, -5.4], "optB88-vdW": [3.06, 3.06, -14.2, -8.7, -4.9], "RPBE": [1.82, 1.82, -1.0, 2.2, 4.4], "log10_prefactor": 18.2}, {"step": "2 H* → H2*", "times": "5/3", "values": "as above"}, {"step": "H2* → H2(g)", "times": "5/3", "values": "as above"}]}, "by_thermodynamics": {"about": "Each reactant's most favourable overall reaction by itself or with the film, whatever its rate, among the calculated solids and this network's gases, by rev-vdW-DF2's free energy at 300 °C.", "ScCp2Cl": {"reaction": "22/5 Al3Sc(s) + ScCp2Cl(g) → 33/10 Al4C3(s) + 0.03333 Sc2C3(s) + 1/3 ScCl3(s) + 5 ScH2(s)", "electronic energy, and free energy at 200, 300 and 400 °C with each gas at 1 bar, in eV": {"rev-vdW-DF2": [-6.6, -5.93, -5.55, -5.18], "r²SCAN+rVV10": [-7.92, -7.25, -6.87, -6.5], "optB88-vdW": [-8.66, -7.99, -7.61, -7.24], "RPBE": [-1.02, -0.35, 0.03, 0.4]}, "agreement": "The functionals disagree on the sign at 300 °C, where they differ by up to 7.64 eV, or 152% of its mean size."}, "Al(C2H5)3": {"reaction": "7/3 Al3Sc(s) + Al(C2H5)3(g) → 2 Al4C3(s) + 7/3 ScH2(s) + 31/6 H2(g)", "electronic energy, and free energy at 200, 300 and 400 °C with each gas at 1 bar, in eV": {"rev-vdW-DF2": [-1.56, -4.49, -4.79, -5.09], "r²SCAN+rVV10": [-1.94, -4.86, -5.16, -5.47], "optB88-vdW": [-2.59, -5.52, -5.81, -6.12], "RPBE": [1.66, -1.27, -1.56, -1.87]}, "agreement": "The functionals agree on the sign at 300 °C, where they differ by up to 4.25 eV, or 98% of its mean size."}}, "decomposition_in_the_gas": {"method": "Single points in Gaussian bases in our DFT code, on PBE0-D3(BJ) structures, for the single steps that a search with the learned potential OrbMol-v2 found likeliest. Saddles have transition-state theory's rates, and bonds that break without one a ceiling, from rejoining at every collision. The rates are for 10 Pa of the vapour in 100 Pa of N2, and are forward ones alone, so less is lost where the products rejoin. Surfaces, chains and routes of several steps aren't counted, and can be far faster. Against 5 measured rates of silanes' and aluminium alkyls' eliminations at high pressure, the rates were off by a mean factor of 18.1 in ωB97M-V, 19.8 in PBE0-D3(BJ) and 86.0 in r²SCAN-D4. As free-energy barriers, in ωB97M-V, 8 differences between them of over 0.2 eV (0.68 on average) were 29% off, and 100% had the right sign. So ωB97M-V missed our pass mark (tenfold, with differences under 50% off and 85% right in sign). No transition metal's rate was checked, nor the slowing at low pressure. These rates aren't in the simulation.", "ScCp2Cl": {"fastest_at_400_°C": "ScCp2Cl → ScCpCl + Cp", "log10 of a ceiling on the calculated channels' forward rate per second at 200, 300 and 400 °C": {"ωB97M-V": [-24.9, -15.9, -10.5], "PBE0-D3(BJ)": [-24.1, -15.6, -10.2], "r²SCAN-D4": [-23.8, -15.5, -10.1], "ωB97M(2)": [-27.9, -18.3, -12.4], "CCSD(T)": [-27.6, -18.1, -12.3]}, "notes_on_the_results": {"doubts": ["The splitting of Sc2Cp4Cl2 isn't counted as decomposition. In ωB97M-V, under 0.1% of the formula units in 10 Pa are single ScCp2Cl at 100 °C, and 99.9% at 400 °C. The total lacks their reactions with each other, and the oligomers' own channels."]}}, "Al(C2H5)3": {"fastest_at_400_°C": "Al(C2H5)3 → AlH(C2H5)2 + C2H4", "log10 of the calculated channels' forward rate per second at 200, 300 and 400 °C": {"ωB97M-V": [-1.5, 1.0, 2.8], "PBE0-D3(BJ)": [-0.8, 1.6, 3.3], "r²SCAN-D4": [0.5, 2.6, 4.2], "ωB97M(2)": [-2.0, 0.6, 2.4], "CCSD(T)": [-1.8, 0.8, 2.6]}}}}, "simulated_growth": {"about": "Simulated every 25 °C. Growth is the metal's atoms a nm² in the last cycle, and counts from 0.15. It's unlimited, as in chemical vapour deposition, if it's over 30 or if a dose of the precursor by itself still deposits over a quarter as much after 200 to 1,900 s of it, on the shared steps, which lack any traps or routes that this cycle's add. That deposit may then still be changing, by tenfold or more. What one reactant deposits otherwise is named at about that share, and etching is a net loss of the metal. Such rates assume an endless supply of gas. Self-limited growth needn't be saturated, since the cycle may clear the residues that stop a reactant by itself. A window is where growth is self-limited, the metal's share of the deposit is within 9 at.% of the film's, the precursor doesn't go on depositing with its residues, and no foreign solid is named. One is named only if it's favoured at the end of every dose (in unlimited growth, of the precursor's), among the elements and the incomplete set of compounds, nearly all binary, that were calculated. The face also has to hold over one atom a nm² of each of its foreign elements, even if only in whole ligands, so a solid may be favoured within a window too. Of several, the one that gains most for each of its atoms is named, though another may be more stable. All four functionals put every checked deposition from a halide, a carbonyl or RuO4 too far uphill, by about half of its enthalpy's mean size, so a lack of growth, or etching, may be false even where they agree.", "doubt": "The precursor's carbon has no sink in the model's main runs, so any that stays shuts the face, and limits the growth by assumption. A lack of deposition by the precursor alone, or a window's upper end, is therefore no sign that it's stable. In the other limit, if its carbon can also become graphite with no barrier, which may be too easy, the precursor alone first goes on depositing at 350 °C in rev-vdW-DF2. Only bare C atoms and chains become graphite, so any other fragments can jam the face, and delay that by over 100 K.", "rev-vdW-DF2": {"outcomes": {"50 to 300 °C": "no growth of Al3Sc, with solid C favoured", "325 to 350 °C": "no growth of Al3Sc, with solid C favoured; the co-reactant by itself, from the clean face, goes on depositing its own metal", "375 to 475 °C": "no growth of Al3Sc, with solid C favoured", "500 to 650 °C": "the cycles deposit an excess of the co-reactant's metal, with solid C favoured; the co-reactant by itself, from the clean face, goes on depositing its own metal"}, "°C": [100, 150, 200, 250, 300, 350, 400], "Sc in a cycle": [0, 0, 0, 0, 0, 0, 0], "Al in a cycle": [0, 0, 0, 0.009, 0, 0, 0], "Sc from the precursor alone, with no sink for its carbon": [0, 0, 0, 0, 0.0086, 0, 0], "Sc from the precursor alone, if its residues can form solids, and its carbon graphite, with no barrier": [0, 0, 0, 0, 0.021, 0.42, 2.7], "atoms from Al(C2H5)3 alone, in one dose after a long exposure of the clean face": [0.011, 0, 0.02, 0.017, 0.082, 1.2, 0], "still_changing_in_the_last_cycle": "250 and 500 °C", "C left in broken ligands by its first dose": [7.6, 8.3, 8.2, 8.1, 9.6, 15, 15], "at_400_°C_where_the_cycles_give_no_growth": {"left_on_each_nm2": {"C2*": 6.5, "Al(C2H5)*": 1.8, "Al*": 0.84, "Al(C2H5)2*": 0.29}, "most_limiting_step": "None was confirmed. Making Sc(cyclo[CCHCHCHCH])* → Sc* + cyclo[CCHCHCHCH]* ten times faster both ways raises the growth a few cycles later from 0.0011 to 0.0042, the most of 15 tried that pile up no residue, but that gain fades. Over the last 20 of 200 more cycles the mean growth is 0.00024 with that haste, and 0.00038 without. No other step was followed so long."}}, "r²SCAN+rVV10": {"outcomes": {"50 °C": "no growth of Al3Sc, with solid Al4C3 favoured", "75 to 450 °C": "no growth of Al3Sc, with solid C favoured", "475 °C": "no growth of Al3Sc, with solid C favoured; the co-reactant by itself, from the clean face, goes on depositing its own metal", "500 to 650 °C": "the cycles deposit an excess of the co-reactant's metal, with solid C favoured; the co-reactant by itself, from the clean face, goes on depositing its own metal"}, "°C": [100, 150, 200, 250, 300, 350, 400], "Sc in a cycle": [0, 0, 0, 0, 0, 0, 0], "Al in a cycle": [0, 0, 0, 0, 0, 0, 0], "Sc from the precursor alone, with no sink for its carbon": [0, 0, 0, 0, 0, 0, 0.013], "Sc from the precursor alone, if its residues can form solids, and its carbon graphite, with no barrier": [0, 0, 0, 0, 0, 0, 0.1], "C left in broken ligands by its first dose": [7.0, 8.3, 8.2, 8.0, 7.6, 7.4, 11], "at_400_°C_where_the_cycles_give_no_growth": {"left_on_each_nm2": {"Al*": 6.3, "C2*": 4.6, "Al(C2H5)*": 4.4, "Sc(cyclo[CCHCHCHCH])*": 0.59}, "most_limiting_step": "Sc(cyclo[CCHCHCHCH])* → Sc* + cyclo[CCHCHCHCH]*, in the dose and purge of Al(C2H5)3. Its barrier on the bare face is 2.02 eV. Made ten times faster both ways, it raises the growth a few cycles later from 0.0002 to 0.0018, the most of 16 tried that pile up no residue. Over the last 20 of 200 more cycles the mean growth is 0.0011 with that haste, and 0.0002 without. It makes a bare adatom, which real growth may not need."}}, "optB88-vdW": {"outcomes": {"50 to 75 °C": "no growth of Al3Sc, with solid Al4C3 favoured", "100 to 300 °C": "no growth of Al3Sc, with solid C favoured", "325 to 400 °C": "no growth of Al3Sc, with solid C favoured; the co-reactant by itself, from the clean face, goes on depositing its own metal", "425 to 650 °C": "the cycles deposit an excess of the co-reactant's metal, with solid C favoured; the co-reactant by itself, from the clean face, goes on depositing its own metal"}, "°C": [100, 150, 200, 250, 300, 350, 400], "Sc in a cycle": [0, 0, 0, 0, 0, 0, 0], "Al in a cycle": [0, 0, 0, 0.012, 0, 0, 0], "Sc from the precursor alone, with no sink for its carbon": [0, 0, 0, 0, 0.011, 0, 0], "Sc from the precursor alone, if its residues can form solids, and its carbon graphite, with no barrier": [0, 0, 0, 0, 0.03, 0.33, 2.7], "atoms from Al(C2H5)3 alone, in one dose after a long exposure of the clean face": [0.021, 0, 0.015, 0.017, 0.015, 1.0, 7.4], "still_changing_in_the_last_cycle": "250 °C", "C left in broken ligands by its first dose": [4.9, 8.2, 8.2, 7.9, 8.9, 12, 14], "at_400_°C_where_the_cycles_give_no_growth": {"left_on_each_nm2": {"C2*": 6.8, "Al(C2H5)*": 1.2, "Al(C2H5)2*": 0.43, "C*": 0.17}, "most_limiting_step": "The face is still slowly filling with C, of which the doses remove less than they bring."}}, "RPBE": {"outcomes": {"50 to 425 °C": "no growth of Al3Sc", "450 to 650 °C": "no growth of Al3Sc; the co-reactant by itself, from the clean face, goes on depositing its own metal"}, "°C": [100, 150, 200, 250, 300, 350, 400], "Sc in a cycle": [0, 0, 0, 0, 0, 0, 0], "Al in a cycle": [0, 0, 0, 0, 0, 0, 0], "Sc from the precursor alone, with no sink for its carbon": [0, 0, 0, 0, 0, 0, 0], "Sc from the precursor alone, if its residues can form solids, and its carbon graphite, with no barrier": [0, 0, 0, 0, 0, 0, 0.0052], "atoms from Al(C2H5)3 alone, in one dose after a long exposure of the clean face": [0, 0, 0, 0.038, 0.06, 0.089, 0.12], "still_changing_in_the_last_cycle": "425 to 475 °C", "C left in broken ligands by its first dose": [0, 0, 0, 0, 0, 0.006, 0.011], "at_400_°C_where_the_cycles_give_no_growth": {"left_on_each_nm2": {"Al*": 12, "C*": 0.91}, "most_limiting_step": "None was found within a few cycles, but making C2H5* → C2H4* + H* ten times faster both ways helps later. Over the last 20 of 200 more cycles the mean growth is 0.00017 with that haste, and 9.8e-05 without. No other step was followed so long."}}, "rev-vdW-DF2, if every adsorbate crowds every other": {"50 to 100 °C": "no growth of Al3Sc, with solid Al4C3 favoured", "125 to 275 °C": "no growth of Al3Sc, with solid C favoured", "300 to 325 °C": "the cycles deposit an excess of the co-reactant's metal, with solid C favoured", "350 to 400 °C": "the cycles deposit an excess of the co-reactant's metal, with solid C favoured; the co-reactant by itself, from the clean face, goes on depositing its own metal", "425 to 650 °C": "growth, off the film's composition, with solid C favoured; the co-reactant by itself, from the clean face, goes on depositing its own metal"}, "rev-vdW-DF2, if a metal atom can join or leave the film with one halogen, as at a kink": {"50 to 300 °C": "no growth of Al3Sc, with solid C favoured", "325 to 350 °C": "no growth of Al3Sc, with solid C favoured; the co-reactant by itself, from the clean face, goes on depositing its own metal", "375 to 475 °C": "no growth of Al3Sc, with solid C favoured", "500 °C": "no growth of Al3Sc, with solid C favoured; the co-reactant by itself, from the clean face, goes on depositing its own metal", "525 to 650 °C": "the cycles deposit an excess of the co-reactant's metal, with solid C favoured; the co-reactant by itself, from the clean face, goes on depositing its own metal"}}, "one_simulated_cycle": {"about": "Cycle 100 of rev-vdW-DF2's simulation at 400 °C, on each nm². Only the largest amounts are given.", "doses": [{"dose": "ScCp2Cl", "gases_given_off_less_taken_up": {}, "left_after_its_purge": {"C2*": 6.5, "Al(C2H5)*": 1.8, "Al*": 0.85, "Al(C2H5)2*": 0.29, "Sc(cyclo[CCHCHCHCH])*": 0.2, "cyclo[CCCHCHCH]*": 0.14}, "change_in_solids": {}}, {"dose": "Al(C2H5)3", "gases_given_off_less_taken_up": {}, "left_after_its_purge": {"C2*": 6.5, "Al(C2H5)*": 1.8, "Al*": 0.84, "Al(C2H5)2*": 0.29, "Sc(cyclo[CCHCHCHCH])*": 0.2, "cyclo[CCCHCHCH]*": 0.14}, "change_in_solids": {}}]}, "simulated_window_up_to_400_°C": {"rev-vdW-DF2": "none", "r²SCAN+rVV10": "none", "optB88-vdW": "none", "RPBE": "none", "agreement": "No functional has one.", "rev-vdW-DF2, if every adsorbate crowds every other": "none", "rev-vdW-DF2, if a metal atom can join or leave the film with one halogen, as at a kink": "none"}}